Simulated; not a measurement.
{"formula": "Mg4IrAu2", "space_group": "R-3m", "property": "Bader charges", "method": {"name": "r²SCAN, with Bader's analysis of the density", "program": "our DFT code", "known_error": "In our tests on over 100 crystals, our DFT code's and VASP's mean charges of an element differed by 0.01 e in the median, and by about 0.3 e at most, in perchlorates, where our DFT code's match a calculation with all the electrons."}, "notes": ["A Bader charge is not an oxidation state: in a salt it's usually smaller, and in an alloy it also counts how the atoms share the space.", "Our own script averages the atoms' charges, and gives any maximum of the density on a bond between two like atoms of a non-metal or metalloid to those atoms.", "Electrons between the atoms, as in an electride, count as an atom's unless the density has a maximum there.", "The values leave out spin–orbit coupling."], "values": {"mean_charges_e": {"Mg": 1.58, "Ir": -1.98, "Au": -2.17}, "mean_basin_volumes_Å3": {"Mg": 6.1, "Ir": 28.6, "Au": 37.2}}, "structure": {"cell": {"a": 4.486, "c": 21.939}, "sites": [["Mg", "6c", 0, 0, 0.126], ["Mg", "6c", 0, 0, 0.3756], ["Ir", "3a", 0, 0, 0], ["Au", "6c", 0, 0, 0.2514]], "relaxed_in": "r²SCAN", "starting_structure": "a calculated one from the Alexandria database"}, "ground_state": {"method": "r²SCAN", "program": "our DFT code", "energy_above_hull_meV_per_atom": 16, "magnetic_order": "none"}, "run_times": {"this_property": ["Our DFT code, r²SCAN single point with Bader charges (7 atoms, 864 k-points): 19 s on 4 vCPUs (AMD EPYC)."]}}